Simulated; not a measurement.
{"formula": "La2Si2O7", "space_group": "C2/m", "property": "Seebeck coefficient against doping and temperature", "of": {"carriers": "electrons"}, "method": {"name": "Boltzmann equation at a constant relaxation time, on r²SCAN's bands with spin–orbit coupling", "program": "The DFT code and BoltzTraP2 26.3.1", "known_error": "In our only tests with gaps over 1 eV in r²SCAN, on three oxides and TiCoSb, whose gaps reach 2.2 eV, it fell short of all 14 measured coefficients, typically by a third."}, "notes": ["BoltzTraP2 interpolated the bands from 179 k-points that symmetry leaves distinct, and misses further points near the edges by about 1 meV.", "Each mass is that of one parabolic band with as many electrons and the same conductivity or Seebeck coefficient.", "The values without an axis are for grains of all orientations side by side. In so low a symmetry the axes are the conductivity's principal ones, which are found anew at each doping and temperature.", "While one sign of carrier conducts, the coefficient depends on how the relaxation time changes with energy, and not on its length. The second set of values has scattering in proportion to the density of states, which in doped crystals missed measurements by more, nearly always falling short, and sometimes had the wrong sign.", "The highest power factor is sought among the dopings of 10¹⁷ to 10²¹ per cm³ that give the coefficient the carriers' own sign, and leave the Fermi level within 0.5 eV of the gap.", "Doping only moves the Fermi level in the static crystal's bands, which is crude at 10²¹ per cm³. Phonon drag and polarons are left out, and whether the crystal can be so doped or so heated isn't calculated.", "The remaining notes are on the crystal's structure and ground state.", "The gap in r²SCAN is typically 20 to 30% too narrow, by our tests."], "caution": "The crystal's structure or ground state is in some doubt; see the notes after the results.", "structure": {"cell": {"a": 7.269, "b": 9.497, "c": 4.771, "beta": 100.81}, "sites": [["La", "4g", 0, 0.3029, 0], ["Si", "4i", 0.2116, 0, 0.4194], ["O", "2c", 0, 0, 0.5], ["O", "4i", 0.3647, 0, 0.7146], ["O", "8j", 0.2344, 0.1415, 0.2347]], "relaxed_in": "r²SCAN", "starting_structure": "a calculated one from the Alexandria database"}, "values": {"net_doping_per_cm3": [1e+18, 1e+19, 1e+20, 1e+21], "seebeck_coefficient_microvolt_per_K": {"300 K": [-449, -255, -95, -33], "600 K": [-546, -349, -169, -65], "900 K": [-629, -432, -244, -106]}, "seebeck_coefficient_with_scattering_by_density_of_states_microvolt_per_K": {"300 K": [-394, -205, -57, 68], "600 K": [-484, -288, -108, 38], "900 K": [-558, -360, -171, -11]}, "seebeck_coefficient_by_axis_microvolt_per_K": {"best conducting": {"300 K": [-451, -258, -98, -43], "600 K": [-552, -356, -176, -78], "900 K": [-640, -442, -255, -118]}, "second": {"300 K": [-447, -253, -92, -38], "600 K": [-537, -340, -157, -67], "900 K": [-628, -431, -244, -106]}, "third": {"300 K": [-448, -254, -93, 1], "600 K": [-544, -348, -168, -34], "900 K": [-612, -415, -225, -80]}}, "conductivity_over_relaxation_time_1e18_per_ohm_m_s": {"300 K": [0.038, 0.38, 3.5, 18], "600 K": [0.033, 0.33, 3.0, 14], "900 K": [0.021, 0.21, 1.9, 10]}, "conductivity_over_relaxation_time_by_axis_1e18_per_ohm_m_s": {"best conducting": {"300 K": [0.049, 0.49, 4.6, 28], "600 K": [0.044, 0.43, 4.0, 22], "900 K": [0.028, 0.28, 2.6, 15]}, "second": {"300 K": [0.034, 0.33, 3.0, 15], "600 K": [0.028, 0.28, 2.5, 12], "900 K": [0.017, 0.17, 1.5, 8.3]}, "third": {"300 K": [0.032, 0.32, 2.9, 10], "600 K": [0.027, 0.27, 2.5, 9.2], "900 K": [0.017, 0.16, 1.5, 6.8]}}, "fermi_level_above_the_conduction_band_bottom_eV": {"300 K": [-0.07, 0.0, 0.1, 0.33], "600 K": [-0.2, -0.08, 0.07, 0.28], "900 K": [-0.38, -0.2, -0.02, 0.2]}, "conductivity_mass_in_electron_masses": {"300 K": [0.74, 0.74, 0.8, 1.6], "600 K": [0.85, 0.86, 0.94, 2.0], "900 K": [1.4, 1.4, 1.5, 2.8]}, "seebeck_mass_in_electron_masses": {"300 K": [0.71, 0.71, 0.73, 1.1], "600 K": [0.75, 0.75, 0.78, 1.1], "900 K": [0.95, 0.96, 1.0, 1.3]}, "highest_power_factor_over_relaxation_time_1e10_W_per_m_K2_s": {"300 K": 3.4, "600 K": 8.6, "900 K": 13}, "doping_at_that_power_factor_per_cm3": {"300 K": 5e+19, "600 K": 1e+20, "900 K": 3e+20}, "seebeck_coefficient_at_that_power_factor_microvolt_per_K": {"300 K": -138, "600 K": -146, "900 K": -161}, "gap_of_these_bands_eV": 5.09}, "ground_state": {"method": "r²SCAN", "program": "dft", "energy_above_hull_meV_per_atom": 62, "magnetic_order": "none"}, "notes_on_the_results": {"notes": ["The bands have a gap of 5.09 eV, against a gap of 5.09 eV without spin–orbit coupling. r²SCAN puts empty f bands too low and filled ones too high, so these results would be unreliable if the narrow f bands of La lay near a band edge, which this calculation doesn't tell.", "Within 0.3 eV of their bottom, the conduction bands have minima at Γ (one valley).", "The remaining notes are on the crystal's structure and ground state.", "The crystal lies 62 meV per atom above another structure of this formula, in space group P4_1."]}, "run_times": {"this_property": ["r²SCAN+SOC single point with band energies, 3 runs (11 atoms, 75 k-points): from 7 s (bands at 5 k-points) to 18 s (bands at 132 k-points) on 16 vCPUs (AMD EPYC), summing to 39 s.", "BoltzTraP2, band interpolation and Boltzmann transport (11 atoms, 19 bands, 179 irreducible k-points): 12 s on 4 vCPUs (Intel Xeon).", "BoltzTraP2, band interpolation and search for valleys (11 atoms, 19 bands, 179 irreducible k-points): 3 s on 4 vCPUs (Intel Xeon).", "Together these used 11 vCPU-minutes."]}}